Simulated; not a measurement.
{"formula": "Zn2SiO4", "space_group": "I-42d", "property": "point defect", "of": {"defect": "Nd on Zn's site"}, "method": {"name": "r²SCAN supercell at one k-point, searched from several starting structures in PBEsol, corrected for its size, and set against HSE06's band edges, with the 4f electrons of Nd held in the core, as many as Nd³⁺ has", "program": "VASP 6.6.1, with our DFT code for the band edges and the permittivity, and pydefect 0.10.1 for the correction", "known_error": "This sort of defect wasn't checked systematically, but donors' levels deeper than 0.1 eV were 0.4 eV from measured ones on average, and anion vacancies' 0.6 eV; any level at which the 4f shell of Nd gains or loses an electron is missing, and so is any charge that needs one; formation energies were 0.5 eV off for Schottky and Frenkel pairs, nearly all in halides, and a like calculation of neutral oxygen vacancies was 0.8 eV off."}, "notes": ["Charges from +1 to −1 were calculated, in a supercell of 56 atoms whose images lie 9.5 Å apart. There, at one mean-value k-point, away from Γ, VASP relaxed nine defect structures with PBEsol, and then, with r²SCAN, the best at each charge that the defect held. A relaxation stops, often at its first step in the second functional, once it is predicted to gain under 4 meV more in the first or 8 meV in the second, and that gain is counted. One that runs out of steps may have up to 50 meV left. The size correction (after Kumagai and Oba) uses a static permittivity of 8.8 to 9.0 by axis.", "The remaining notes are on the crystal's structure and ground state.", "The measured crystal that matches it was made under high pressure, and may be only metastable at normal pressure.", "A real form can lie above another if it is made at high pressure or temperature. DFT can also misrank two forms, as r²SCAN puts rutile above anatase, and hcp Co above bcc.", "The gap in r²SCAN is typically 20 to 30% too narrow, by our tests."], "caution": "Some of these results are doubtful; see the notes after them.", "values": {"host_band_gap_eV": 4.74, "stable_charges": [1, 0], "transition_levels": [{"charges": "+1/0", "above_valence_band_eV": 4.67, "below_conduction_band_eV": 0.06, "kind": "shallow donor"}], "formation_energy_with_fermi_level_at_valence_band_top_eV": {"+1": -1.73, "0": 2.94, "-1": 8.19}, "formation_energy_with_fermi_level_in_mid_gap_eV": 0.63, "growth_for_these_energies": {"favours_the_defect": "most", "chemical_potentials_from_elements_at_0_K_eV": {"Nd": -4.86, "Zn": 0.0}, "in_equilibrium_with": ["elemental Zn", "solid ZnO from the Materials Project", "solid Nd₂Si₂O₇ from the Materials Project"]}}, "structure": {"cell": {"a": 7.013, "c": 6.441}, "sites": [["Zn", "8d", 0.3438, 0.25, 0.125], ["Si", "4a", 0, 0, 0], ["O", "16e", 0.0151, 0.693, 0.3921]], "relaxed_in": "r²SCAN", "starting_structure": "a measured one from the Crystallography Open Database"}, "ground_state": {"method": "r²SCAN", "program": "our DFT code", "energy_above_hull_meV_per_atom": 16, "magnetic_order": "none"}, "notes_on_the_results": {"notes": ["Aligned by the mean electrostatic potential, HSE06's valence-band top lies 0.94 eV below r²SCAN's, and its conduction-band bottom 0.39 eV above r²SCAN's, whose gap is 3.41 eV with the supercell's settings. Unless it is said below, a deep level stays put while those edges move, so its depth changes by that edge's shift.", "The level (+1/0) is shallow: no deeper state of its electron was found by a search that began in PBEsol, and a hydrogen-like model with a calculated band mass of 0.36 free-electron masses binds it by roughly 0.061 eV. No negative state was found to be stable in the gap (though the crossing (+1/−1) lies only 0.23 eV inside the conduction band).", "At a charge of +1, it has 4 O at 2.23 Å, where Zn had 4 O at 1.96 Å.", "At a charge of −1 it or the atoms near it can rearrange, but the best such structure that was found misses being stable by 0.52 eV where it comes nearest: it has 6 O at 2.29 to 2.79 Å, where Zn had 4 O at 1.96 Å, and lies 0.7 Å off the site, and one Zn atom has moved 1.0 Å away from the defect's site.", "The 4f electrons of Nd are held in the core, so any band edge, level or trapping that they would bring is left out. At a charge of −1 the extra electrons spread widely from each of the search's usual starting structures that settled in PBEsol, whose conduction band lies too low. So four distorted starting structures were relaxed again at a k-point where that band lies 1.07 eV higher. The lowest structure that kept those electrons localised was relaxed in r²SCAN at the usual k-point, and kept them there too.", "O₂ is taken as no richer than at 1000 K and 1 bar, and all else is at 0 K. With the Fermi level less than 1.73 eV above the valence-band top its energy is below zero, so it would form until it had pushed the Fermi level back.", "Only the nearest neighbours are listed, so longer bonds may be left out. HSE06 often makes so wide a gap too narrow, by a few tenths of an eV or, in the widest, by over 2 eV, so levels may lie further from one edge or both than is given, and one just inside the true gap may be missed. The edges' error also passes into the formation energies of charged states, and of those with a shallow or localised carrier.", "The remaining notes are on the crystal's structure and ground state.", "The crystal lies 16 meV per atom above another structure of this formula, a measured one (COD 9007627) in space group R-3."]}, "run_times": {"this_property": ["Our DFT code, r²SCAN single point (14 atoms, 4×4×4 k-mesh): 8 s on 4 vCPUs (AMD EPYC).", "Our DFT code, HSE06 single point with band energies (14 atoms, 32 k-points, bands at 1 k-point): 18 s on 16 vCPUs (AMD EPYC).", "Our DFT code, r²SCAN single point with band energies (14 atoms, 5×5×5 k-mesh, bands at 4 k-points): 11 s on 4 vCPUs (AMD EPYC).", "Our DFT code, r²SCAN DFPT Γ-point phonons, permittivity and Born charges with their ground state (14 atoms, 4×4×4 k-mesh, further k-points of its own for the field's response): 22 s on 16 vCPUs (AMD EPYC).", "pydefect, finite-size charge corrections, 9 runs: 2 to 4 s each on 4 vCPUs (Intel Xeon), summing to 23 s.", "Its runs, timed or not, include those on the perfect crystal, and any on an element, but not those behind its hull of competing phases."]}}